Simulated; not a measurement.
{"formula": "ZnIn2Ga6", "space_group": "P2/m", "property": "electric field gradients and quadrupole couplings", "method": {"name": "r²SCAN", "program": "dft", "known_error": "In our tests on 74 crystals, 83 quadrupole couplings of various elements lay typically 10% from the measured ones, and within 25% four times in five, though small ones can be far off."}, "notes": ["The gradients are for atoms at rest. Vzz is the tensor's principal value of largest size. A coupling is the size of eQVzz/h, for the isotope's tabulated quadrupole moment Q (Stone, IAEA, INDC(NDS)-0833, 2021). A site's number counts its element's sites in the structure's order.", "Spin–orbit coupling is left out, which can move the gradients at and beside In. In our tests it moved some heavy elements' by next to nothing, and Bi's in Bi₂Se₃ by over half."], "caution": "Some of these results are doubtful; see the notes after them.", "values": {"sites": {"Zn": {"Vzz_1e21_V_per_m2": 2.8, "asymmetry": 0.71, "isotope": "67Zn", "quadrupole_coupling_size_MHz": 8.25, "highest_NQR_line_MHz": 2.29}, "In": {"Vzz_1e21_V_per_m2": -6.37, "asymmetry": 0.89, "isotope": "115In", "quadrupole_coupling_size_MHz": 119, "highest_NQR_line_MHz": 18.5}, "Ga1": {"Vzz_1e21_V_per_m2": -1.36, "asymmetry": 0.38, "Vzz_axis": "towards a neighbouring Ga", "isotope": "69Ga", "quadrupole_coupling_size_MHz": 5.64, "highest_NQR_line_MHz": 2.89}, "Ga2": {"Vzz_1e21_V_per_m2": -2.7, "asymmetry": 0.4, "Vzz_axis": "at 33° to its shortest bond (to Zn)", "isotope": "69Ga", "quadrupole_coupling_size_MHz": 11.1, "highest_NQR_line_MHz": 5.72}, "Ga3": {"Vzz_1e21_V_per_m2": 1.83, "asymmetry": 0.4, "Vzz_axis": "towards a neighbouring Ga", "isotope": "69Ga", "quadrupole_coupling_size_MHz": 7.55, "highest_NQR_line_MHz": 3.87}}}, "structure": {"cell": {"a": 7.892, "b": 2.906, "c": 8.551, "beta": 115.68}, "sites": [["Zn", "1a", 0, 0, 0], ["In", "2n", 0.4046, 0.5, 0.6506], ["Ga", "2m", 0.0746, 0, 0.675], ["Ga", "2n", 0.2045, 0.5, 0.2786], ["Ga", "2n", 0.3113, 0.5, 0.981]], "relaxed_in": "r²SCAN", "starting_structure": "a calculated one from the Alexandria database"}, "ground_state": {"method": "r²SCAN", "program": "dft", "energy_above_hull_meV_per_atom": 92, "magnetic_order": "none"}, "notes_on_the_results": {"notes": ["At Ga3, a coarser mesh of k-points changes the gradient by 7%.", "By Löwdin's projections, Ga1's p orbital along the axis of Vzz holds 0.67 electrons, and the two across it 0.62 each on average; Ga2's p orbital along the axis of Vzz holds 0.83 electrons, and the two across it 0.65 each on average; Ga3's p orbital along the axis of Vzz holds 0.64 electrons, and the two across it 0.64 each on average. These counts move charge from anions to cations, so they compare only between sites with like neighbours, and to about 0.03 electron. In our tests an imbalance of under 0.2 electron followed the gradient poorly.", "At Zn and In, a coarser mesh of k-points may change the gradient by up to a quarter, or by 0.04 × 10²¹ V/m² where it is small.", "Where the asymmetry is near 1, Vzz's sign and axis say little.", "The remaining notes are on the crystal's structure and ground state.", "The crystal's relaxation began in space group P-1 with 9 atoms in the primitive cell, and ended within 0.03 Å of the higher symmetry of space group P2/m."]}, "run_times": {"this_property": ["r²SCAN single point with electric field gradients, 2 runs (9 atoms): 37 s (1,078 k-points) and 69 s (2,268 k-points) on 16 vCPUs (AMD EPYC).", "r²SCAN single point (9 atoms, 504 k-points): 29 s on 16 vCPUs (AMD EPYC).", "Together these used 36 vCPU-minutes."]}}